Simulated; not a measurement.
{"formula": "Mn(SO4)(OH)·2H2O", "space_group": "P2_1/c", "property": "relaxed structure and formation energy", "method": {"name": "r²SCAN+U+rVV10 (U = 1.7 eV on Mn)", "program": "dft", "known_error": "On molecular and organic crystals with hydrogen in our tests, none with a Hubbard U, it put 14 formation energies 0.1 eV per atom below their measured enthalpies, and made volumes 5% too small, on average. Its competing phases and elements may have used one too. Put on one zero, their energies agreed within 0.13 meV per atom in nine of ten, but about one magnetic run in fifty ended in another state."}, "notes": ["The hull is built from a list of measured and predicted phases of these elements, in the same method. Most of those were relaxed by a learned potential and then loosely by DFT, which in a few left the potential's cell as it was.", "The energies of the metals with a U, and of O₂, F₂ and Cl₂, each have a shift that is fitted to measured formation enthalpies.", "The formation energy leaves out zero-point energy, which matters with so much hydrogen.", "A label such as Mn1 counts that element's sites, in the structure's order.", "The formation energy is relative to Mn's fitted energy, H₂ molecules, orthorhombic S₈ and O₂'s fitted energy.", "Our list of phases has no other structure of this formula, so none was compared.", "In our tests on oxides, the gap in r²SCAN with a U missed measured ones by 0.5 eV on average, and was about as often too wide as too narrow.", "r²SCAN+U+rVV10 can choose the wrong magnetic order, or give one to a crystal that really has none."], "caution": "Some of these results are doubtful; see the notes after them.", "values": {"formation_energy_eV_per_atom": -1.399, "energy_above_hull_meV_per_atom": 0, "band_gap_eV": 0.95, "gap_is_direct": false, "least_direct_gap_eV": 1.14, "density_g_per_cm3": 2.68, "volume_Å3_per_atom": 9.04, "magnetic_order": "ferromagnetic", "kind_of_order_is_decided_in_this_method": false, "net_moment_μB_per_formula_unit": 4.0, "dimensions_of_bonding": 1, "is_polar": false, "nearest_neighbours_Å": {"H–O": 0.98, "S–O": 1.46, "Mn–O": 1.91}, "neighbours": {"Mn1": "6 O (2 at 1.93, 2 at 1.98 and 2 at 2.09 Å) [MnO₆ octahedron, angles 87 to 93°]", "Mn2": "6 O (2 at 1.91, 2 at 1.93 and 2 at 2.25 Å) [MnO₆ octahedron, uneven bonds, angles 85 to 95°]", "H1, H3 and H5": "1 O at 0.99 Å, facing 1 O at 1.66 to 1.73 Å (O–H···O 167 to 178°)", "H2 and H4": "1 O at 0.98 to 0.99 Å, facing 1 O at 1.78 to 1.80 Å (O–H···O 160 to 171°)", "S": "4 O (1 at 1.46, 2 at 1.47 and 1 at 1.51 Å)", "O1": "1 H at 0.99 Å and 2 Mn at 1.93 Å (Mn–O–Mn 137°)", "O2": "2 H at 0.99 Å (107° apart) and 1 Mn at 1.98 Å", "O3": "2 H at 0.98 and 0.99 Å (105° apart) and 1 Mn at 2.25 Å", "O4 and O5": "1 S at 1.47 to 1.51 Å and 1 Mn at 1.91 to 2.09 Å (S–O–Mn 138 to 139°)", "O6 and O7": "1 S at 1.46 to 1.47 Å"}, "shortest_distances_of_other_pairs_Å": {"Mn–Mn": 3.59}, "lowest_mixture_of_other_formulas": [{"formula": "(H3O)4(SO4)2·9H2O", "space_group": "Cm", "share_of_atoms": 0.505, "formation_energy_eV_per_atom": -1.154, "structure_is_from": "the Materials Project"}, {"formula": "Mn(SO4)(OH)", "space_group": "C2/c", "share_of_atoms": 0.267, "formation_energy_eV_per_atom": -1.622, "structure_is_from": "our own calculations"}, {"formula": "MnSO4·H2O", "space_group": "C2/c", "share_of_atoms": 0.171, "formation_energy_eV_per_atom": -1.601}, {"formula": "MnO2", "space_group": "P4_2/mnm", "share_of_atoms": 0.057, "formation_energy_eV_per_atom": -1.849, "structure_is_from": "the Materials Project"}], "energy_above_that_mixture_meV_per_atom": -4}, "structure": {"cell": {"a": 7.131, "b": 7.17, "c": 11.356, "beta": 119.28}, "sites": [["Mn", "2a", 0, 0, 0], ["Mn", "2c", 0, 0, 0.5], ["H", "4e", -0.0034, 0.0105, 0.2237], ["H", "4e", 0.2884, 0.1243, 0.7789], ["H", "4e", 0.2619, 0.7489, 0.0399], ["H", "4e", 0.2851, 0.5922, 0.2626], ["H", "4e", 0.2363, 0.5393, 0.7587], ["S", "4e", 0.3994, 0.2338, 0.5213], ["O", "4e", 0.1134, 0.7504, 0.0257], ["O", "4e", 0.1067, 0.0322, 0.1959], ["O", "4e", 0.1948, 0.02, 0.7266], ["O", "4e", 0.2368, 0.0778, 0.4774], ["O", "4e", 0.293, 0.0894, 0.0203], ["O", "4e", 0.4252, 0.6993, 0.841], ["O", "4e", 0.4728, 0.2613, 0.9215]], "relaxed_in": "r²SCAN+U+rVV10 (U = 1.7 eV on Mn)", "before_relaxation": {"source": "a calculated one from the Materials Project", "space_group": "P2_1/c", "cell": {"a": 7.206, "b": 7.274, "c": 12.185, "beta": 118.68}, "sites": [["Mn", "2a", 0, 0, 0], ["Mn", "2c", 0, 0, 0.5], ["H", "4e", 0.0426, 0.0078, 0.2374], ["H", "4e", 0.249, 0.142, 0.7537], ["H", "4e", 0.2554, 0.75, 0.0268], ["H", "4e", 0.268, 0.5729, 0.2611], ["H", "4e", 0.2711, 0.5407, 0.7603], ["S", "4e", 0.3872, 0.246, 0.521], ["O", "4e", 0.1105, 0.7491, 0.0179], ["O", "4e", 0.1441, 0.0329, 0.2064], ["O", "4e", 0.1677, 0.0289, 0.7172], ["O", "4e", 0.2382, 0.0826, 0.4812], ["O", "4e", 0.2562, 0.0825, 0.0008], ["O", "4e", 0.4561, 0.7308, 0.8463], ["O", "4e", 0.4768, 0.2455, 0.9367]]}}, "notes_on_the_results": {"notes": ["DFT reaches this structure both by itself and after a learned potential has taken the relaxation's first steps. No distortion of lower symmetry was looked for, except any that an order of spins or orbitals brings, so the crystal may be unstable against one.", "Another state ties with parallel spins, which are shown by convention.", "Through its 6 O, each Mn shares corners with 2 Mn (Mn–O–Mn 137°) and 2 S. Through its 4 O, S shares corners with 2 Mn.", "The strongest bonds, judged by their lengths, form chains, and the shortest contact between those is H–O at 1.66 Å. Between atoms other than H it is O–O at 2.64 Å.", "The relaxed crystal is itself among the listed phases, one from the Materials Project, and the Materials Project or the COD lists a sample in its space group.", "The magnetic order is undecided, since the lowest states are too close to rank with confidence.", "The gap depends on the order: in r²SCAN+U+rVV10 and on the same k-points, another state, with opposed spins and no net moment, has a gap that is 0.11 eV wider.", "Occupations of the d shells' natural orbitals, out of 1 for each spin, with U = 1.7 eV on Mn: Mn1, majority 1.00, 0.99 × 2, 0.98, 0.42 and minority 0.23, 0.15, 0.08, 0.05, 0.04; Mn2, majority 1.00, 0.99 × 2, 0.98, 0.44 and minority 0.23, 0.12, 0.07, 0.06, 0.05.", "The electrons with a U may settle in several states, and this is the lowest that a search found in this cell.", "The band gap is indirect, from a point near k = (0, 0.41, 0.03) to the zone-boundary point k = (0.5, 0, 0). Both edges of the gap belong to the majority spin. The least direct gap within one spin lies at the zone-boundary point k = (0.5, 0, 0). Here k is in the reciprocal axes of the conventional cell."]}, "run_times": {"relaxation_and_ground_state": ["The learned potential PET-OMat, first guess at the structure, which DFT may not use (56 atoms): 16 s on 4 vCPUs (Intel Xeon).", "r²SCAN+U+rVV10 single point, 37 runs (spin-polarised): from 15 s (56 atoms, 12 k-points, light settings) to 84 s (112 atoms, 20 k-points, light settings) on 16 vCPUs (AMD EPYC), summing to 25 min.", "r²SCAN+U+rVV10 search for the lowest filling of the orbitals, 2 runs (56 atoms, 4 k-points, spin-polarised, light settings): 63 to 81 s each on 4 vCPUs (AMD EPYC).", "r²SCAN+U+rVV10 search for the lowest filling of the orbitals (56 atoms, 6 k-points, spin-polarised, light settings): 20 s on 16 vCPUs (AMD EPYC).", "r²SCAN+U+rVV10 relaxation, 11 runs (spin-polarised): from 22 s (56 atoms, 24 k-points, 2 steps) to 2.5 min (56 atoms, 36 k-points, 22 steps) on 16 vCPUs (AMD EPYC), summing to 14 min.", "r²SCAN+U+rVV10 single point with band energies, 3 runs (56 atoms, 96 k-points, spin-polarised): from 43 s (bands at 11 k-points) to 1.8 min (bands at 48 k-points) on 16 vCPUs (AMD EPYC), summing to 4.1 min.", "Together these used 12 vCPU-hours."]}}